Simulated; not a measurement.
{"step": "SiH4* → SiH3* + H*", "covered_by": "CH2CHCH2*, 6 in the cell, or 5.2 a nm²", "face": "NiSi₂(111)", "about": "Part of a network of reactions for the thermal atomic layer deposition of NiSi2 on itself. The slab was cut from the crystal at rev-vdW-DF2's lattice (a = 5.437 Å), and is 10.9 Å thick, with its lowest 50% of atoms held and Si outermost. In rev-vdW-DF2 it had the lowest surface energy of 18 endings of 9 low-index faces that aren't polar, each in its smallest cell, at chemical potentials midway between those of the film's equilibria with its two neighbouring solids. In rev-vdW-DF2's tests of this slab with Cl, CO and an adatom, a finer k-mesh than the energies' moved an energy of adsorption by up to 0.02 eV (2.5%), a wider cell (where the site was the same) by 0.009 eV (1.1%), and more held layers by 0.01 eV (1.2%), where the percentages are of those energies' mean size.", "method": "Plane-wave PAW DFT in our DFT code. rev-vdW-DF2 made the structures and vibrations, from starts that learned potentials proposed, and r²SCAN+rVV10, optB88-vdW and RPBE are single points on those structures. optB88-vdW is close kin to rev-vdW-DF2, so their agreement shows little. RPBE has no dispersion, so it binds large fragments too weakly, to the slab and to each other. A star marks what is adsorbed. Energies are electronic, with no zero-point energy unless they say so. PET-MAD ran with D3 dispersion. The slab is Ni36Si72, with its lowest 54 atoms held, in a cell of 1.15 nm² by 30 Å, with a dipole correction. Its k-mesh is 2×2 shifted for structures and 3×3 shifted for energies, which are extrapolated from a Gaussian smearing of 0.2 eV. Each energy had a search for lower electronic states. rev-vdW-DF2's also tested for a magnet, and the other methods have spin only where it found one. In a bond or a structure the slab's atoms are marked (s) and the layer's (l), and z is from the slab's highest atom under the layer alone. Atoms count as bonded within 1.22 times the sum of their covalent radii plus 0.1 Å, and hollows of different stacking aren't told apart. Wavenumbers are with the slab held still, so by the reduced mass the stretch of a bond to one of its atoms is too low, by up to about half where that atom is much the lighter. The layer is held still too, so the stretch of a heavy atom's bond to one of its light atoms can be several times too low. The layer's copies are spectators, and whatever the equation names is added to them. Every structure has that same count, which stay whole on the slab but are arranged anew, and its energy is taken against the layer alone, as its own search arranged it, which needn't be the lowest way. What is added can squeeze the spectators into the rest of a small cell, which can cost more than on a wide face at this coverage. Only a metal atom that is added, bare or in a complex, may bond to spectators, and not if one of its ligands is their like. Any other bond to one counts as another species, and so as another step. Whether such a layer would form, or last at a process's temperature, isn't tested here. Each reactant and product is at its lowest found, in a cell of its own with the whole layer. But SiH4* was sought by landing the free molecule, so a lower form may lie behind a barrier. A path may pass through such a form, and the values still count from the given one.", "the_layer_alone_in_rev-vdW-DF2": {"copies_by_their_bonds": {"C to 1 Si": 4, "C to 1 Si (×3)": 2}, "it_rebuilds_the_face": "It moves atoms of the slab by up to about 0.9 Å."}, "search": "The learned potential PET-MAD began 18 scans and 40 guesses with the bonds half made, tried tops in 112 further arrangements of the spectators, and refined the lowest. DFT tried 2 of its lowest paths, and a lower one may exist. Moves between sites, of the spectators too, are taken to be faster than the step.", "known_errors": ["Against 15 barriers of small molecules on Ru, Rh, Ir and NiAl, derived from measurements (three are those of functionals that match molecular beams, one of them RPBE), the mean absolute error was 0.41 eV (46% of the mean size) in rev-vdW-DF2, 0.50 (55%) in r²SCAN+rVV10, 0.35 (39%) in optB88-vdW and 0.16 (18%) in RPBE. On average rev-vdW-DF2 put the 7 from the gas 0.56 eV (77%) too low, the 5 splittings on the surface 0.29 eV (31%) too low and the 3 recombinations 0.28 eV (22%) too high. In rev-vdW-DF2, 29 differences between them of over 0.2 eV (0.87 on average) were 58% off, and 86% had the right sign. So rev-vdW-DF2 missed our pass mark (0.2 eV and 25%, with differences under 50% off and 85% right in sign). RPBE met it. Trends between faces are barely tested. No measured case had a halogen, a precursor or a large ligand, or was on Mo or a silicide.", "That check is of clean faces. Among spectators only two values were checked, water's binding among O on Ru and CO's barrier to burning among O on Rh (with 0.44 of a layer, against the measured 0.5), and the mean absolute error was 0.18 eV (20% of the mean size) in rev-vdW-DF2, 0.33 (37%) in r²SCAN+rVV10, 0.18 (21%) in optB88-vdW and 0.27 (30%) in RPBE. These are too few for a pass.", "A lower arrangement may exist. A fragment that is no step's reactant has seldom had such a start.", "Of 161 random states and tops on covered faces, a search twice as long from another seed found one lower by over 0.1 eV for 29 (18%), by 1.12 eV at most, and only a higher one for 25. It found one for 1 of the 2 that had none.", "In 14 random cases with no spin in the narrower cells, VASP's r²SCAN+rVV10 gave the saddles' heights over their two ends within 0.008 eV of this program's on average (1.0% of their mean size), and 0.04 eV at worst."], "outcome": "The top is a saddle that was converged on DFT's forces, with a negative curvature along its mode. DFT relaxations from its two sides gave the structures before and after it. Those could stop at 0.05 eV/Å, so either may be a shelf and no true minimum.", "top_above_the_reactants_eV": {"covered": {"rev-vdW-DF2": 1.41, "r²SCAN+rVV10": 1.38, "optB88-vdW": 1.51, "RPBE": 1.93, "range": "0.55 eV, 35% of their mean size (0.13 eV without RPBE)"}, "clean": {"rev-vdW-DF2": 0.81, "r²SCAN+rVV10": 0.76, "optB88-vdW": 0.89, "RPBE": 0.96}}, "top_above_the_free_molecule_eV": {"covered": {"rev-vdW-DF2": 1.17, "r²SCAN+rVV10": 1.15, "optB88-vdW": 1.18, "RPBE": 2.04, "range": "0.89 eV, 64% of their mean size (0.03 eV without RPBE)", "signs": "agree"}, "clean": {"rev-vdW-DF2": 0.61, "r²SCAN+rVV10": 0.56, "optB88-vdW": 0.63, "RPBE": 1.05}}, "top_above_the_products_eV": {"covered": {"rev-vdW-DF2": 1.94, "r²SCAN+rVV10": 2.24, "optB88-vdW": 1.97, "RPBE": 1.84, "range": "0.40 eV, 20% of their mean size (0.30 eV without RPBE)"}, "clean": {"rev-vdW-DF2": 1.54, "r²SCAN+rVV10": 1.73, "optB88-vdW": 1.6, "RPBE": 1.56}}, "reaction_energy_eV": {"covered": {"rev-vdW-DF2": -0.52, "r²SCAN+rVV10": -0.86, "optB88-vdW": -0.46, "RPBE": 0.09, "range": "0.95 eV, 197% of their mean size (0.40 eV without RPBE)", "signs": "differ, but only by RPBE's"}, "clean": {"rev-vdW-DF2": -0.73, "r²SCAN+rVV10": -0.96, "optB88-vdW": -0.71, "RPBE": -0.6}}, "rise_of_the_top_from_the_clean_face_eV": {"rev-vdW-DF2": 0.56, "r²SCAN+rVV10": 0.59, "optB88-vdW": 0.55, "RPBE": 0.99, "range": "0.44 eV, 65% of their mean size (0.04 eV without RPBE)", "signs": "agree"}, "rates": {"about": "By transition-state theory, at kT/h over the highest in free energy of the top and the two sides, with no tunnelling, diffusion or count of equivalent paths. Where two fragments meet, a constant is per site, and is to be multiplied by both coverages. The adsorbate's atoms vibrate harmonically on a rigid slab, with imaginary modes and those under 50 cm⁻¹ raised to that, which understates the entropy of what is loosely bound. They leave out the layer's own vibrations and the entropy of its arrangements.", "°C": [200, 300, 400], "forward": {"rev-vdW-DF2_zero_point_change_to_the_top_eV": -0.05, "rev-vdW-DF2_prefactor_over_the_top_at_300_°C_per_s": "2.3e+10", "log10_rate_constant_per_s": {"rev-vdW-DF2": [-4.1, -1.6, 0.1], "r²SCAN+rVV10": [-3.8, -1.4, 0.4], "optB88-vdW": [-5.1, -2.5, -0.6], "RPBE": [-9.6, -6.2, -3.7], "range": [5.8, 4.8, 4.1], "range_without_RPBE": [1.3, 1.1, 1.0]}}, "backward": {"rev-vdW-DF2_zero_point_change_to_the_top_eV": -0.07, "rev-vdW-DF2_prefactor_over_the_top_at_300_°C_per_s": "6.6e+12", "log10_rate_constant_per_s": {"rev-vdW-DF2": [-7.1, -3.6, -1.1], "r²SCAN+rVV10": [-10.3, -6.2, -3.4], "optB88-vdW": [-7.5, -3.9, -1.4], "RPBE": [-6.0, -2.7, -0.4], "range": [4.3, 3.5, 3.0], "range_without_RPBE": [3.2, 2.6, 2.3]}}, "from_the_gas": {"about": "Of an ideal gas that is trapped at every collision, and then either leaves or takes this step, on 15 sites a nm². It assumes a free way to where the path begins, which may be a ready hole in the layer, so the real chance may be orders of magnitude lower.", "collisions_per_site_and_s_at_10_Pa": [14000.0, 13000.0, 12000.0], "log10_chance_per_collision_if_the_way_in_is_free": {"rev-vdW-DF2": [-15.4, -13.2, -11.5], "r²SCAN+rVV10": [-15.2, -12.9, -11.4], "optB88-vdW": [-15.5, -13.2, -11.6], "RPBE": [-24.7, -20.8, -18.1], "range": [9.5, 7.9, 6.7], "range_without_RPBE": [0.3, 0.3, 0.2]}}}, "in_rev-vdW-DF2": {"apart": {"SiH4*": "it lies clear of the slab", "H*": "H to 1 Si", "SiH3*": "Si to 1 Si"}, "along_the_path": {"before": {"eV_against_the_top_on_the_structures_mesh": -1.38, "parting_Si1–H2_Å": 1.49, "bonded": "it lies clear of the slab"}, "top": {"eV_against_the_top_on_the_structures_mesh": 0.0, "parting_Si1–H2_Å": 1.71, "bonded": "Si to 1 Si; H to 1 Si"}, "after": {"eV_against_the_top_on_the_structures_mesh": -0.77, "parting_Si1–H2_Å": 2.45, "bonded": "Si to 1 Si; H to 1 Ni"}}, "at_the_top": {"bonds_to_the_slab_Å": {"Si1–Si(s)": [2.75], "H2–Si(s)": [1.84]}, "own_bonds_Å": {"Si1–H2": 1.71, "Si1–H3": 1.48, "Si1–H4": 1.49, "Si1–H5": 1.5}, "bader_charge_e": -0.14, "bader_charges_e": {"Si1": 2.32, "H2": -0.55, "H3": -0.64, "H4": -0.64, "H5": -0.63}, "work_function_eV": {"the_layer_alone": 3.99, "with_it": 3.85}, "wavenumbers_cm-1": "606i 139 167 234 298 425 620 755 797 902 956 1046 2128 2179 2260", "to_the_nearest_spectators_Å": ["H4–H(l) 2.03", "H3–H(l) 2.05", "Si1–H(l) 2.63"], "structure_Å": "Si1 0.00 0.00 2.07; H2 0.59 0.54 0.56; H3 0.75 -1.22 2.40; H4 -1.39 -0.21 2.56; H5 0.56 1.15 2.85; Si(s) -0.63 -0.20 -0.60; H(l) -2.90 0.02 1.22; H(l) 0.18 -3.00 1.56; H(l) -2.10 1.57 2.28"}}, "notes": ["The two faces' tops are bound in unlike ways, so their difference includes a change of path.", "In RPBE the reactant lies above the free molecule at this structure, so barriers and rates from that state mean little there."], "notes_on_the_results": {"doubts": ["SiH4*, with the layer, moves an atom of the slab by about 0.93 Å, so it doesn't simply lie on the face as that was cut.", "H*, with the layer, moves an atom of the slab by about 1.35 Å, so it doesn't simply lie on the face as that was cut.", "SiH3*, with the layer, moves an atom of the slab by about 1.04 Å, so it doesn't simply lie on the face as that was cut.", "The top, with the layer, moves an atom of the slab by about 1.24 Å, so it doesn't simply lie on the face as that was cut."]}, "run_times": ["a search for a fragment's layers with the learned potential PET-MAD (196 atoms): 9,263 s on 16 vCPUs (AMD EPYC).", "anneals by molecular dynamics, and relaxations with a learned potential, and not DFT (156 atoms): 119 s on one shared H100.", "relaxations with a learned potential, and not DFT (156 atoms): 1 s on one shared H100.", "rev-vdW-DF2 relaxation of a slab in our DFT code, 5 runs (156 atoms): 159 to 665 s each on 16 vCPUs (AMD EPYC, Intel Xeon).", "rev-vdW-DF2 single point on a slab in our DFT code, with a search for lower electronic states, 3 runs (156 to 161 atoms): 41 to 478 s each on 16 vCPUs (AMD EPYC).", "a search for a fragment's poses with the learned potential PET-MAD (113 atoms): 165 s on 16 vCPUs (AMD EPYC).", "a search for a step's saddles with the learned potential PET-MAD, 2 runs (113 to 161 atoms): 3,031 to 4,410 s each on 16 vCPUs (AMD EPYC).", "a search for a fragment's poses among spectators with the learned potential PET-MAD (161 atoms): 2,638 s on 16 vCPUs (Intel Xeon).", "rev-vdW-DF2 search for a saddle and its ends in our DFT code, with the learned potential PET-MAD choosing the steps (161 atoms): 1,079 s on 16 vCPUs (AMD EPYC).", "r²SCAN+rVV10 single point on a slab in our DFT code, with a search for lower electronic states, 2 runs (156 to 161 atoms): 301 to 814 s each on 16 vCPUs (AMD EPYC, Intel Xeon).", "optB88-vdW single point on a slab in our DFT code, with a search for lower electronic states, 2 runs (156 to 161 atoms): 78 to 101 s each on 16 vCPUs (AMD EPYC).", "RPBE single point on a slab in our DFT code, with a search for lower electronic states, 2 runs (156 to 161 atoms): 91 to 98 s each on 16 vCPUs (AMD EPYC, Intel Xeon).", "rev-vdW-DF2 force constants of an adsorbate by finite differences in our DFT code (161 atoms): 1,056 s on 16 vCPUs (Intel Xeon)."]}